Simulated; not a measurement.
{"formula": "K2CdSnBr6", "space_group": "R3", "property": "spin–orbit splittings at the band edges", "method": {"name": "r²SCAN with spin–orbit coupling", "program": "dft", "known_error": "In our tests on 11 semiconductors with no atom heavier than tellurium, r²SCAN's split-off energies were typically 5% under the measured ones (in Carrier and Wei, arXiv:cond-mat/0403409), while its gaps are usually too narrow, and its spin splittings have had only one test against measurement (Sakano et al., arXiv:1205.3005)."}, "notes": ["The bands, and so the gap, were made self-consistent with spin–orbit coupling, with no atom moved.", "Coordinates of k are in the reciprocal axes of the conventional cell.", "The remaining notes are on the crystal's structure and ground state.", "The gap of a halide in r²SCAN+rVV10 is typically 25 to 35% too narrow, by our tests."], "structure": {"cell": {"a": 7.816, "c": 19.053}, "sites": [["K", "3a", 0, 0, 0], ["K", "3a", 0, 0, 0.4989], ["Cd", "3a", 0, 0, 0.7222], ["Sn", "3a", 0, 0, 0.2229], ["Br", "9b", 0.0052, 0.4097, 0.4646], ["Br", "9b", 0.0829, 0.7302, 0.3011]], "relaxed_in": "r²SCAN+rVV10", "starting_structure": "a calculated one from the Alexandria database"}, "values": {"r²SCAN_gap_without_the_coupling_eV": 2.1, "r²SCAN_gap_with_the_coupling_eV": 2.07, "valence_top_at": "zone-boundary point k = (0, 0.5, 1)", "conduction_bottom_at": "zone-boundary point k = (0.5, 0, 0.5)", "valence_spin_splitting_meV": 0, "valence_spin_splitting_coefficient_α_eV_Å": "under 0.05", "conduction_spin_splitting_meV": 0, "conduction_spin_splitting_coefficient_α_eV_Å": "under 0.05"}, "ground_state": {"method": "r²SCAN+rVV10", "program": "dft", "energy_above_hull_meV_per_atom": 47, "magnetic_order": "none"}, "notes_on_the_results": {"notes": ["Without the coupling, neither edge is a threefold level that lies clear of the other bands, so no split-off energy is given.", "Spins at the valence edge: the band's two branches lie within 1 meV of each other. Near the zone-boundary point k = (0, 0.5, 1) they have no splitting that is linear in k, or one with a coefficient under 0.05 eV Å. The fit gives about 0.048, which is too small to be resolved here.", "Spins at the conduction edge: the band's two branches lie within 1 meV of each other. Near the zone-boundary point k = (0.5, 0, 0.5) they have no splitting that is linear in k, or one with a coefficient under 0.05 eV Å. The fit gives about 0.038, which is too small to be resolved here."]}, "run_times": {"this_property": ["r²SCAN single point, 2 runs (10 atoms): 8 s (3×3×3 k-mesh) and 18 s (5×5×5 k-mesh) on 4 vCPUs (Intel Xeon).", "r²SCAN single point with band energies, 2 runs (10 atoms, 3×3×3 k-mesh): 27 s (bands at 48 k-points) and 31 s (bands at 45 k-points) on 4 vCPUs (Intel Xeon).", "r²SCAN+SOC single point with band energies (10 atoms, 3×3×3 k-mesh, with a search for the band edges over many further k-points): 13 s on 16 vCPUs (AMD EPYC).", "Together these used 9.1 vCPU-minutes."]}}